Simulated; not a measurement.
{"property": "binding energies and charge levels of a defect pair", "host": "α-quartz SiO₂", "formula": "SiO2", "space_group": "P3_221", "defect": "B on a site of Si next to Ga on a site of Si", "symbol": "B_Si–Ga_Si", "method": "The defects' values and the gaps are calculated by DFT, and not measured. The main ones are the hybrid HSE06's, with PBE0's and r²SCAN's beside them where those were obtained. The program is the DFT code (and for some runs version 0.2.0), a plane-wave PAW code, at 420 eV, with one mean-value k-point in each supercell. In every functional the cell is held at r²SCAN's lattice, and the host's sites and the distances between them are r²SCAN's. At each charge r²SCAN relaxed many starts in the small cell (sites, bonds made or broken, spins and random moves), and the best of those in the main cell. HSE06 then relaxed the best few at the charges that might be stable, with further starts where a carrier might settle on one atom. PBE0, whose gap is wider, relaxed HSE06's lowest states again. Charged cells have Kumagai and Oba's correction (Phys. Rev. B 89, 195205), by our own code, with the static permittivity. Band edges are the perfect crystal's in the same functional, a hybrid's from a coarse mesh plus r²SCAN's change to a fine one, and they aren't shifted to the measured gap. As a check of the size, r²SCAN's lowest structures were relaxed again in the large cell. There is no spin–orbit coupling, dispersion term or vibrational energy. Each run's spin is collinear and fixed. Open shells with no net spin were tried only on dangling bonds in a covalent crystal, or where some moments had turned over by themselves. Holes on separate anions were mostly tried only with parallel spins, so their net spin is undecided.", "known_error": "Against 60 measured levels of pairs, most of them in Si and none a deep one in an oxide, this method's HSE06 missed by 0.09 eV on average and by at most 0.42, so close levels or spins may be in the wrong order, and 14 of the 60 came out metastable or at or beyond a band's edge. Against 18 measured binding energies HSE06 missed by 0.21 eV on average and by at most 0.74, nearly always binding too strongly. Other functionals' values weren't checked against measurements. Levels in wide-gap oxides and nitrides are probably less sure, since they move with the share of exact exchange. The large cell moved about 95% of r²SCAN's levels and bindings by 0.09 eV or less, though it tends to move a layered host's further. Searching 61 defects again, with three times the random moves, found a lower state in HSE06 for 5 of them, by 0.2 to 0.5 eV, and at 7 of 183 stable charges.", "definitions": "The two parts are nearest neighbours of their kinds of site, and an interstitial lies beside its partner or on an atom beside it. A binding energy is the separate parts' energy less the pair's, so it's positive where they attract. At a fixed charge the parts share it in the cheapest way that their counted states allow, which may leave a hole (h⁺) or an electron (e⁻) to the crystal. At a given Fermi level each has its own stable charge, and electrons come and go at that level. A neutral defect is the lowest of its neutral state and its charged ones with their carriers given to the crystal, at the band's edge or self-trapped. Each charge has the lowest sites, shape and spin that were found for it, so a level may join states on unlike sites. Levels are thermodynamic. Stable charges, structures and unlabelled values are HSE06's. A level at or just beyond an edge is of a localised state, and may lie inside the real gap, above all where HSE06's is too narrow. Another functional's values are for the same charges, from its own valence band, and may lie outside its own gap. They're left out where no such state was obtained in it, or its lowest isn't counted. A state isn't counted if a carrier has over 30% of its weight spread on the far half of the atoms, so shallow, hydrogen-like levels are missing, and such a donor or acceptor shows as charged across the gap. Nor is one in which the host breaks down at an extreme charge, by joining its anions with more holes than the parts bring or by further atoms leaving their sites, though most that have a milder charge's shape do count, as do most pairs with v_O at +2. Such states weren't searched in full. A state's energy is its cell's less the perfect cell's, with its electrons exchanged at the valence band's top and no reservoir for its atoms. Its nearest atoms are in Å from its middle. An atom's moment is the spin in its share of the cell, which can be a neighbour's dangling bond's. A small v is a vacancy.", "notes_with_values_in_HSE06_unless_they_name_another_method": ["Some of these results are doubtful; see the notes after them."], "band_gap_eV": {"HSE06": 7.78, "PBE0": 8.55, "r2SCAN": 6.6}, "binding_energies": {"at_fixed_charge": [{"reaction": "B_Si(0) + Ga_Si(0) → B_Si–Ga_Si(0)", "binding_eV": {"HSE06": 1.34, "PBE0": 1.33, "r2SCAN": 0.82, "r2SCAN_in_the_large_cell": 0.84}}, {"reaction": "B_Si(0) + Ga_Si(-1) → B_Si–Ga_Si(-1)", "binding_eV": {"HSE06": 0.75, "PBE0": 0.75, "r2SCAN": 0.68, "r2SCAN_in_the_large_cell": 0.64}}, {"reaction": "B_Si(-1) + Ga_Si(-1) → B_Si–Ga_Si(-2)", "binding_eV": {"HSE06": -0.99, "PBE0": -0.99, "r2SCAN": -0.98, "r2SCAN_in_the_large_cell": -0.99}}], "by_fermi_level_in_HSE06": [{"fermi_level": "the valence band's top", "reaction": "B_Si(+1) + Ga_Si(+1) + 2 e⁻ → B_Si–Ga_Si(0)", "doubt": "Undecided, since in HSE06 it would move by +0.4 eV with the rearranged states that aren't counted.", "binding_eV": {"HSE06": 0.93}}, {"fermi_level": "mid-gap", "reaction": "B_Si(-1) + Ga_Si(-1) → B_Si–Ga_Si(-2)", "binding_eV": {"HSE06": -0.99}}, {"fermi_level": "the conduction band's bottom", "reaction": "B_Si(-1) + Ga_Si(-1) → B_Si–Ga_Si(-2)", "binding_eV": {"HSE06": -0.99}}], "between_neutral_defects_in_HSE06": {"binding_eV": {"HSE06": 1.34}, "with_their_carriers_in_the_crystal": []}}, "stable_charges_in_HSE06": [0, -1, -2], "charge_transition_levels": [{"transition": "(0/-1)", "above_valence_band_eV": {"HSE06": 1.97, "PBE0": 2.36, "r2SCAN": 0.94, "r2SCAN_in_the_large_cell": 1.0}, "below_conduction_band_in_HSE06_eV": 5.82}, {"transition": "(-1/-2)", "above_valence_band_eV": {"HSE06": 3.64, "PBE0": 4.04, "r2SCAN": 2.83, "r2SCAN_in_the_large_cell": 2.81}, "below_conduction_band_in_HSE06_eV": 4.14}], "parts_alone": {"B_Si": {"stable_charges_in_HSE06": [1, 0, -1], "charge_transition_levels": [{"transition": "(+1/0)", "above_valence_band_eV": {"HSE06": 0.26, "PBE0": 0.63, "r2SCAN": -0.12, "r2SCAN_in_the_large_cell": -0.11}, "below_conduction_band_in_HSE06_eV": 7.52}, {"transition": "(0/-1)", "above_valence_band_eV": {"HSE06": 1.89, "PBE0": 2.29, "r2SCAN": 1.17, "r2SCAN_in_the_large_cell": 1.18}, "below_conduction_band_in_HSE06_eV": 5.89}]}, "Ga_Si": {"stable_charges_in_HSE06": [1, 0, -1], "charge_transition_levels": [{"transition": "(+1/0)", "above_valence_band_eV": {"HSE06": 0.15, "PBE0": 0.53, "r2SCAN": -0.18, "r2SCAN_in_the_large_cell": -0.16}, "below_conduction_band_in_HSE06_eV": 7.63}, {"transition": "(0/-1)", "above_valence_band_eV": {"HSE06": 1.38, "PBE0": 1.77, "r2SCAN": 0.79, "r2SCAN_in_the_large_cell": 0.81}, "below_conduction_band_in_HSE06_eV": 6.4}]}}, "states": [{"method": "HSE06", "charge": 2, "stable_for_fermi_levels_eV": null, "net_spin_μB": 4, "structure": "One Ga lies on a 4-fold site of Si, with 4 O at 1.74 to 1.90 Å. One B lies on a 4-fold site of Si, with 4 O at 1.40 to 1.47 Å. Those two atoms are 3.05 Å apart. Its largest moments, in μB, are 0.79 on O, 0.78 on O, 0.56 on O, 0.54 on O, 0.43 on O and 0.34 on O.", "energy_eV": {"HSE06": -2655.825}, "of_which_Kumagai_Oba_correction_eV": 1.284}, {"method": "HSE06", "charge": 1, "stable_for_fermi_levels_eV": null, "net_spin_μB": 3, "structure": "One Ga lies on a 4-fold site of Si, with 4 O at 1.74 to 1.95 Å. One B lies on a 4-fold site of Si, with 4 O at 1.40 to 1.49 Å. Those two atoms are 3.13 Å apart. Its largest moments, in μB, are 0.84 on O, 0.77 on O, 0.61 on O, 0.31 on O and 0.20 on O.", "energy_eV": {"HSE06": -2656.501}, "of_which_Kumagai_Oba_correction_eV": 0.316}, {"method": "HSE06", "charge": 0, "stable_for_fermi_levels_eV": [0.0, 1.97], "net_spin_μB": 0, "structure": "One O lies between the sites, with 1 O at 1.45 Å and 1 Si at 1.70 Å. One B lies 0.54 Å from a 4-fold site of Si, with 3 O at 1.33 to 1.46 Å. One Ga lies on a 4-fold site of Si, with 4 O at 1.75 to 2.19 Å. A 2-fold site of O is empty, 1.18 Å from the O, 2.10 Å from the B and 4.06 Å from the Ga.", "energy_eV": {"HSE06": -2656.922}, "of_which_Kumagai_Oba_correction_eV": 0, "nearest_atoms": ["O 0.80 0.32 0.61", "B -0.17 -0.15 -1.31", "Ga -2.24 -0.37 0.93", "O 0.21 -1.07 -2.18", "O -0.54 1.10 -1.57", "O -0.22 -0.57 0.09", "Si 2.30 -0.32 1.05", "O -2.15 0.82 2.22", "O -2.71 -1.96 1.55", "O -3.20 0.14 -0.48", "O 3.39 -0.42 -0.11", "O 6.04 0.06 0.13"], "next_state_found": {"method": "HSE06", "higher_by_eV": {"HSE06": 0.12}, "net_spin_μB": 0, "structure": "One O lies 0.92 Å from a 4-fold site of Si, with 1 B at 1.39 Å and 1 O at 1.42 Å. One B lies 0.61 Å from a 4-fold site of Si, with 3 O at 1.34 to 1.39 Å. One Ga lies 0.38 Å from a 4-fold site of Si, with 3 O at 1.73 to 1.75 Å. A 2-fold site of O is empty, 1.59 Å from the O, 2.04 Å from the B and 1.98 Å from the Ga."}}, {"method": "HSE06", "charge": -1, "stable_for_fermi_levels_eV": [1.97, 3.64], "net_spin_μB": 1, "structure": "One Ga lies on a 4-fold site of Si, with 4 O at 1.78 to 1.92 Å. One B lies on a 4-fold site of Si, with 4 O at 1.43 to 1.53 Å. Those two atoms are 3.18 Å apart. Its largest moments, in μB, are 0.86 on O.", "energy_eV": {"HSE06": -2654.956}, "of_which_Kumagai_Oba_correction_eV": 0.365, "nearest_atoms": ["Ga 0.49 -1.19 -0.93", "B -0.49 1.19 0.93", "O 0.86 1.28 1.37", "O -1.36 0.68 1.96", "O -0.92 2.39 0.27", "O -0.66 0.14 -0.17", "O 1.53 -1.77 0.40", "O 1.46 -0.53 -2.27", "O -0.61 -2.44 -1.59"]}, {"method": "HSE06", "charge": -2, "stable_for_fermi_levels_eV": [3.64, 7.78], "net_spin_μB": 0, "structure": "One Ga lies on a 4-fold site of Si, with 4 O at 1.77 to 1.84 Å. One B lies on a 4-fold site of Si, with 4 O at 1.41 to 1.50 Å. Those two atoms are 2.90 Å apart.", "energy_eV": {"HSE06": -2651.312}, "of_which_Kumagai_Oba_correction_eV": 1.462, "nearest_atoms": ["Ga 0.46 -1.09 -0.85", "B -0.46 1.09 0.85", "O -0.57 0.23 -0.27", "O 0.93 1.24 1.37", "O -0.95 2.44 0.45", "O -1.28 0.61 2.01", "O 1.59 -1.80 0.39", "O -0.53 -2.47 -1.54", "O 1.56 -0.64 -2.25"], "next_state_found": {"method": "HSE06", "higher_by_eV": {"HSE06": 0.05}, "net_spin_μB": 0, "structure": "One B lies on a 4-fold site of Si, with 4 O at 1.40 to 1.50 Å. One Ga lies on a 4-fold site of Si, with 4 O at 1.77 to 1.84 Å. Those two atoms are 2.92 Å apart."}}], "search": {"charges_tried": [-4, -3, -2, -1, 0, 1, 2], "r2SCAN_relaxations_in_the_small_cell": 342, "r2SCAN_relaxations_in_the_main_cell": 55, "HSE06_relaxations": 26}, "host_crystal": {"lattice": "relaxed in r²SCAN", "primitive_cell_Å": ["4.9208 0.0000 0.0000", "-2.4604 4.2615 0.0000", "0.0000 0.0000 5.4165"], "atoms_Å": ["Si 2.3079 0.0000 3.6110", "Si -1.1539 1.9987 1.8055", "Si 1.3064 2.2628 0.0000", "O -1.0889 3.1153 2.9720", "O 0.3069 1.7608 1.1665", "O 0.7820 3.6469 4.7775", "O 3.2424 0.6146 2.4444", "O 1.3715 1.1462 4.2499", "O 2.7673 2.5007 0.6389"], "static_permittivity_in_r2SCAN_xx_yy_zz": [4.4, 4.4, 4.6], "supercells": {"small": {"atoms": 72, "nearest_image_Å": 10.1}, "main": {"atoms": 144, "nearest_image_Å": 13, "matrix": [[-2, 1, 0], [-2, -3, 0], [2, 1, 2]], "k_point": [0.23, -0.23, -0.25]}, "large": {"atoms": 288, "nearest_image_Å": 16.9}}}, "notes_on_the_results": {"notes_with_values_in_HSE06_unless_they_name_another_method": ["B_Si–Ga_Si(0) has more of the host's atoms off their sites than at -2, so its further carriers may be held by the rearranged host as much as by the defect.", "B_Si–Ga_Si(+1) has a state in which atoms of the host have joined or left their sites to take the further holes, which isn't counted. It would lie under the less positive charges for a Fermi level below 1.17 eV.", "B_Si–Ga_Si(+2) has a state in which atoms of the host have joined or left their sites to take the further holes, which isn't counted. It would lie under the less positive charges for a Fermi level below 0.55 eV.", "B_Si(+2) has a state in which atoms of the host have joined or left their sites to take the further holes, which isn't counted. It would lie under the less positive charges for a Fermi level below 0.50 eV."]}, "run_times": ["search of many r²SCAN relaxations, four at a time, in the small cell, 9 runs (72 atoms): 547 to 2,488 s each on 16 vCPUs (AMD EPYC, Intel Xeon).", "r²SCAN relaxation, in the main cell, 56 runs: 29 to 284 s each on 8 vCPUs (AMD EPYC, Intel Xeon).", "HSE06 band edges, in the primitive cell (9 atoms): 14 s on 32 vCPUs (AMD EPYC).", "r²SCAN band edges, in the primitive cell, 2 runs (9 atoms): 5 to 16 s each on 32 vCPUs (AMD EPYC).", "HSE06 relaxation, in the main cell, 27 runs: 5 to 23 s each on one H100.", "r²SCAN relaxation, in the large cell: 27 s on 32 vCPUs (AMD EPYC).", "r²SCAN relaxation, in the large cell, 3 runs: 6 to 9 s each on one H100.", "PBE0 relaxation, in the main cell, 4 runs: 5 to 8 s each on one H100.", "PBE0 band edges, in the primitive cell (9 atoms): 12 s on 32 vCPUs (AMD EPYC)."]}